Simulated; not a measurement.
{"formula": "In4SnBi", "space_group": "Pmma", "property": "plasma frequency and Fermi velocity", "method": {"name": "r²SCAN", "program": "The DFT code and BoltzTraP2 26.3.1", "known_error": "In our tests on 28 metals, its plasma frequencies missed the measured ones by 13% in the median and were mostly too high, most of all in the magnets Fe and FeSn, at 1.7 and 2.6 times the measured."}, "notes": ["BoltzTraP2 interpolated the bands from 13640 irreducible k-points. The sums over the Fermi surface are at 300 K, without spin–orbit coupling. The plasma frequency is Drude's, unscreened. All electrons are taken to have one mean free path λ, which isn't calculated. Correlations that make electrons heavier are left out.", "The remaining notes are on the crystal's structure and ground state.", "r²SCAN puts grey tin, the reference for Sn, about 0.1 eV per atom too far below white tin, the metal (against the real difference in Mehl et al., arXiv:2010.07168). So a metal's formation energy can be about 0.1 eV too high for each Sn atom, as our fit to measured intermetallics also finds, with a wide scatter. That changes its energy above the hull only where elemental Sn is a competing phase."], "structure": {"cell": {"a": 6.643, "b": 5.513, "c": 9.189}, "sites": [["In", "2e", 0.25, 0, -0.0012], ["In", "2e", 0.25, 0, 0.6674], ["In", "4j", 0.008, 0.5, 0.6706], ["Sn", "2b", 0, 0.5, 0], ["Bi", "2e", 0.25, 0, 0.3355]], "relaxed_in": "r²SCAN", "starting_structure": "a calculated one from the Alexandria database"}, "values": {"plasma_frequency_eV": 6.31, "rms_fermi_velocity_1e5_m_per_s": 10.1, "resistivity_times_mean_free_path_1e-16_ohm_m2": 13.2, "lowest_plasma_frequency_eV": 5.25, "highest_plasma_frequency_eV": 7.02, "resistivity_times_mean_free_path_along_best_axis_1e-16_ohm_m2": 10.9, "resistivity_times_mean_free_path_along_worst_axis_1e-16_ohm_m2": 18.3}, "ground_state": {"method": "r²SCAN", "program": "dft", "energy_above_hull_meV_per_atom": 53, "magnetic_order": "none"}, "notes_on_the_results": {"notes": ["The plasma frequency is 7.02 eV along b, 6.53 along a and 5.25 along c, with a root mean square of 6.31. On their own k-mesh, these sums have 0.42 states per eV and atom at the Fermi level.", "The resistivity times λ is 10.9 × 10⁻¹⁶ Ω m² along b, 12.4 along a and 18.3 along c, with a harmonic mean of 13.2."]}, "run_times": {"this_property": ["r²SCAN single point with band energies, 23 runs (12 atoms, 120 k-points): from 10 s (bands at 52 k-points) to 2.4 min (bands at 1,666 k-points) on 16 vCPUs (Intel Xeon), summing to 24 min.", "BoltzTraP2, band interpolation and Boltzmann transport, 5 runs (12 atoms): from 9 s (10 bands, 52 irreducible k-points) to 40 s (12 bands, 1,880 irreducible k-points) on 4 vCPUs (Intel Xeon), summing to 97 s.", "BoltzTraP2, band interpolation and Boltzmann transport, 2 runs (12 atoms, 12 bands): 83 s (4,998 irreducible k-points) and 7.4 min (13,640 irreducible k-points) on 32 vCPUs.", "Together these used 11 vCPU-hours."]}}